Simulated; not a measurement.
{"formula": "CuInO2", "space_group": "R-3m", "property": "point defect", "of": {"defect": "Nd on In's site"}, "method": {"name": "r²SCAN supercell at one k-point, searched from several starting structures in PBEsol, relaxed in VASP, given its energies by single points in our DFT code, corrected for its size, and set against HSE06's band edges, with the 4f electrons of Nd held in the core, as many as Nd³⁺ has", "program": "VASP 6.6.1 for the supercells' structures, with our DFT code for their energies, our DFT code for the band edges and the permittivity, and pydefect 0.10.1 for the correction", "known_error": "This sort of defect wasn't checked systematically, but donors' levels deeper than 0.1 eV were 0.4 eV from measured ones on average, and anion vacancies' 0.6 eV; any level at which the 4f shell of Nd gains or loses an electron is missing, and so is any charge that needs one; formation energies were 0.5 eV off for Schottky and Frenkel pairs, nearly all in halides, and a like calculation of neutral oxygen vacancies was 0.8 eV off. All those tests but the oxygen vacancies' had VASP's energies for the supercells, and not our DFT code's. The cells weren't relaxed again in our DFT code, which would usually change the energies only slightly."}, "notes": ["Charges from +2 to −2 were calculated, in a supercell of 64 atoms whose images lie 9.6 Å apart. There, at one mean-value k-point, away from Γ, VASP relaxed twelve defect structures with PBEsol, and then, with r²SCAN, the best at each charge that the defect held. A relaxation stops, often at its first step in the second functional, once it is predicted to gain under 4 meV more in the first or 8 meV in the second, and that gain is counted. One that runs out of steps may have up to 50 meV left. The size correction (after Kumagai and Oba) uses a static permittivity of 6.7 to 9.0 by axis.", "The 4f electrons of Nd are held in the core, so any band edge, level or trapping that they would bring is left out.", "O₂ is taken as no richer than at 1000 K and 1 bar, and all else is at 0 K.", "An electron that might trap itself beside it wasn't sought. Only the nearest neighbours are listed, so longer bonds may be left out.", "The remaining notes are on the crystal's structure and ground state.", "r²SCAN binds monovalent Cu in oxides too weakly against divalent Cu and the metal, by about 0.1 eV for each Cu atom in our test against measurement. So it makes Cu₂O unstable against CuO and Cu, though the real one is stable.", "r²SCAN puts Cu's and Ag's filled d levels too high, so such a compound's gap is typically 0.8 to 1.5 eV too narrow, and can close."], "structure": {"cell": {"a": 3.307, "c": 17.318}, "sites": [["Cu", "3a", 0, 0, 0], ["In", "3b", 0, 0, 0.5], ["O", "6c", 0, 0, 0.1056]], "relaxed_in": "r²SCAN", "starting_structure": "a measured one from the Crystallography Open Database"}, "values": {"host_band_gap_eV": 1.69, "stable_charges": [0], "transition_levels": [], "formation_energy_with_fermi_level_at_valence_band_top_eV": {"0": 0.82}, "formation_energy_with_fermi_level_in_mid_gap_eV": 0.82, "growth_for_these_energies": {"favours_the_defect": "most", "chemical_potentials_from_elements_at_0_K_eV": {"Nd": -6.83, "In": -2.31}, "in_equilibrium_with": ["the phases into which the crystal would decompose, in its place", "elemental Cu", "solid CuO from the Materials Project", "solid NdInO₃ from the Materials Project"]}}, "ground_state": {"method": "r²SCAN", "program": "our DFT code", "energy_above_hull_meV_per_atom": 21, "magnetic_order": "none"}, "notes_on_the_results": {"notes": ["Aligned by the mean electrostatic potential, HSE06's valence-band top lies 0.78 eV below r²SCAN's, and its conduction-band bottom 0.20 eV above r²SCAN's, whose gap is 0.70 eV with the supercell's settings. Unless it is said below, a deep level stays put while those edges move, so its depth changes by that edge's shift.", "The formation energies and levels are from single points in our DFT code with r²SCAN, at the same k-point, on the structures that VASP relaxed: the perfect cell's and the defect's at a charge of 0. The elements' energies are our DFT code's too, as the chemical potentials are. The structures, the spins and the orbitals that decide which states count are VASP's. So are r²SCAN's own gap and band edges above. Our DFT code holds the 4f electrons of Nd in the core too, with an f projector that was set by agreement with VASP.", "The defect is neutral at every Fermi level, with no level in the gap.", "At a charge of 0, it has 6 O at 2.36 Å, where In had 6 O at 2.18 Å.", "These energies put the crystal 21 meV per atom above its competing phases of other formulas, which is within the functional's error, so it is taken as level with them, which narrows the chemical potentials' range or fixes them."]}, "run_times": {"this_property": ["Our DFT code, r²SCAN single point, 2 runs: 5 s (4 atoms, 196 k-points) and 28 s (64 atoms, 1 k-point) on 4 vCPUs.", "Our DFT code, r²SCAN single point (64 atoms, 1 k-point): 18 s on 16 vCPUs (Intel Xeon).", "Our DFT code, HSE06 single point with band energies (4 atoms, 256 k-points, bands at 2 k-points): 20 s on 16 vCPUs (AMD EPYC).", "Our DFT code, r²SCAN single point with band energies (4 atoms, 432 k-points, bands at 4 k-points): 5 s on 4 vCPUs (AMD EPYC).", "Our DFT code, r²SCAN DFPT Γ-point phonons, permittivity and Born charges with their ground state (4 atoms, 500 k-points, further k-points of its own for the field's response): 23 s on 16 vCPUs (AMD EPYC).", "pydefect, finite-size charge corrections, 11 runs: 2 to 3 s each on 4 vCPUs (AMD EPYC), summing to 23 s.", "Its runs, timed or not, include those on the perfect crystal, and any on an element, but not those behind its hull of competing phases."]}}